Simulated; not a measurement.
{"formula": "LiAlGe", "space_group": "F-43m", "property": "Bader charges", "method": {"name": "r²SCAN, with Bader's analysis of the density", "program": "our DFT code", "known_error": "In our tests on over 100 crystals, our DFT code's and VASP's mean charges of an element differed by 0.01 e in the median, and by about 0.3 e at most, in perchlorates, where our DFT code's match a calculation with all the electrons."}, "notes": ["A Bader charge is not an oxidation state: in a salt it's usually smaller, and in an alloy it also counts how the atoms share the space.", "Our own script averages the atoms' charges, and gives any maximum of the density on a bond between two like atoms of a non-metal or metalloid to those atoms."], "caution": "The crystal's structure or ground state is in some doubt; see the notes after the results.", "values": {"mean_charges_e": {"Li": 0.86, "Al": 1.69, "Ge": -2.55}, "mean_basin_volumes_Å3": {"Li": 3.5, "Al": 10.4, "Ge": 39.3}}, "structure": {"cell": {"a": 5.968}, "sites": [["Li", "4a", 0, 0, 0], ["Al", "4b", 0.5, 0.5, 0.5], ["Ge", "4c", 0.25, 0.25, 0.25]], "relaxed_in": "r²SCAN", "starting_structure": "a measured one from the Crystallography Open Database"}, "ground_state": {"method": "r²SCAN", "program": "our DFT code", "energy_above_hull_meV_per_atom": 0, "magnetic_order": "none"}, "notes_on_the_results": {"notes": ["The remaining notes are on the crystal's structure and ground state.", "Learned potentials relaxed some other structures of this formula and put them higher, and DFT didn't calculate them, so one may still be lower.", "In r²SCAN, a gap as narrow as this crystal's is often half the real one, or less."]}, "run_times": {"this_property": ["Our DFT code, r²SCAN single point with Bader charges (3 atoms, 9×9×9 k-mesh): 3 s on 4 vCPUs (AMD EPYC)."]}}